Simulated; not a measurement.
{"formula": "Ca2RhIr3Si4", "space_group": "P-4m2", "property": "optical response and colour of a metal", "method": {"name": "r²SCAN", "program": "dft", "known_error": "In our tests on 21 metals, its reflectance near 633 nm missed the measured one by 4 percentage points in the median, but by 19 to 28 in copper, TiN and AuAl₂, and in an earlier test by 38 in VN."}, "notes": ["The spectrum is that of independent particles, without local fields or spin–orbit coupling. The free electrons' damping isn't calculated, but taken as 0.1 eV. The transitions between bands are smeared by 0.1 eV, and their lifetimes, which would smooth peaks and dips, are left out.", "A reflectance is a flat surface's at normal incidence, and the colour is that of its mirror reflection in daylight. They and ε are means over polarisations. The film is free-standing and has that mean ε, and the sunlight is AM1.5G. The sphere is far smaller than the wavelength, and a value for a range is a mean over photon energy.", "The lowest plasmon is taken as the first energy at which ε₁ rises through zero with an ε₂ under 2, or under 5 if that zero is sharp. The strongest peak of energy loss can lie far higher. Over 8 eV ε₁ often grazes zero, so the plasmon can be many eV wide, and another zero could have counted. Its energy hasn't been tested against measurement."], "structure": {"cell": {"a": 4.113, "c": 9.871}, "sites": [["Ca", "2g", 0, 0.5, 0.2512], ["Rh", "1a", 0, 0, 0], ["Ir", "1b", 0.5, 0.5, 0], ["Ir", "2g", 0, 0.5, 0.6288], ["Si", "1c", 0.5, 0.5, 0.5], ["Si", "1d", 0, 0, 0.5], ["Si", "2g", 0, 0.5, 0.8745]], "relaxed_in": "r²SCAN", "starting_structure": "a calculated one from the Alexandria database"}, "values": {"unscreened_plasma_energy_of_free_electrons_eV": 4.12, "least_unscreened_plasma_energy_over_polarisations_eV": 2.2, "polarisation_of_plasmon_and_onset": "across c", "lowest_plasmon_eV": 19.01, "interband_onset_eV": null, "reflectance_percent": {"450 nm": 49, "550 nm": 56, "633 nm": 58, "650 nm": 59}, "permittivity_at_633_nm": {"ε1": -6.4, "ε2": 16}, "interband_ε2": {"0.5 eV": 58, "0.75 eV": 49, "1 eV": 39, "1.25 eV": 35, "1.5 eV": 26, "2 eV": 15, "3 eV": 9.9, "5 eV": 5.5}, "plasmonic_quality_−ε1/ε2_at_633_nm": 0.41, "colour_CIELAB": {"L*": 79, "a*": 0, "b*": 7, "C*": 7}, "sunlight_absorbed_by_an_opaque_piece_percent": 39, "daylight_through_a_10_nm_film_percent": 32, "width_of_hyperbolic_range_eV": 0.0, "absorption_of_a_small_sphere_in_water_um2_per_um3": {"400 to 700 nm": 21, "700 to 1350 nm": 5.3}, "mean_interband_ε2_from_800_to_2500_nm": 41}, "ground_state": {"method": "r²SCAN", "program": "dft", "energy_above_hull_meV_per_atom": 51, "magnetic_order": "none"}, "notes_on_the_results": {"notes": ["The free electrons' plasma energy is 4.12 eV (4.8 across c and 2.2 along c). The plasmon is given for light polarised across c, where the crystal conducts best. That polarisation's ε₁ first rises through zero at 2.11 eV, but with an ε₂ of 14 that is too damped to count as a plasmon. The lowest zero that is sharp, or has little loss, is the plasmon at 19.01 eV.", "For light polarised across c, the ε₂ of the transitions between bands is already over 1 at 0.3 eV, the lowest energy that is looked at, so no onset is given. A clear window, in which it stays under 1 just above the plasmon, is looked for only where the plasmon lies under 5 eV.", "At 633 nm, by axis, ε is −1.6 + 15i across c and −16 + 17i along c. Depending on the polarisation, it reflects 51% across c and 73% along c, a contrast of 22 points.", "The absorption of a small sphere of it in water has no strong, clear peak between 0.5 and 5 eV, but rises to 55 μm² per μm³ by 5 eV. The sphere's plasmon needs ε₁ near −3.5 and a small ε₂.", "From 0.3 eV, the lowest energy that is looked at, to 1.22 eV, ε₁ is negative for one polarisation and positive for another, and that is the widest of several such stretches. But to count as hyperbolic it has to be larger in size than ε₂ in both, and no such range is 0.05 eV wide. Within that stretch it comes nearest at 0.45 eV, where ε is −69 + 72i across c and 29 + 83i along c."]}, "run_times": {"this_property": ["r²SCAN single point with independent-particle optics (10 atoms, 384 k-points, 192-point k-mesh for the optics, 136 bands, k·p interpolation between the k-points): 96 s on 4 vCPUs (AMD EPYC)."]}}